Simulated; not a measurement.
{"formula": "Cd3TeS2", "space_group": "Fdd2", "property": "point defect", "of": {"defect": "Cd vacancy", "site": ["Cd", "16b", 0.0182, 0.0783, 0.511]}, "method": {"name": "r²SCAN+rVV10 supercell at one k-point, searched from several starting structures in PBEsol, corrected for its size, and set against HSE06's band edges", "program": "VASP 6.6.1, with our DFT code for the band edges and the permittivity, and pydefect 0.10.1 for the correction", "known_error": "This sort of defect wasn't checked systematically, but donors' levels deeper than 0.1 eV were 0.4 eV from measured ones on average, and anion vacancies' 0.6 eV, and localised holes were up to 0.8 eV too deep; formation energies were 0.5 eV off for Schottky and Frenkel pairs, nearly all in halides, and a like calculation of neutral oxygen vacancies was 0.8 eV off."}, "notes": ["Charges from +4 to −2 were calculated, in a supercell of 72 atoms whose images lie 12.1 Å apart. There, at one mean-value k-point, away from Γ, VASP relaxed 41 defect structures with PBEsol, and then, with r²SCAN+rVV10, the best at each charge that the defect held. A relaxation stops, often at its first step in the second functional, once it is predicted to gain under 4 meV more in the first or 8 meV in the second, and that gain is counted. One that runs out of steps may have up to 50 meV left. The size correction (after Kumagai and Oba) uses a static permittivity of 9.8 to 9.9 by axis. Of three sites it is on the one that is lowest at a charge of −2, by 0.08 and 0.09 eV in PBEsol. Its other charges were started only there, and on another site its levels may differ.", "The remaining notes are on the crystal's structure and ground state.", "Without spin–orbit coupling, a narrow gap in r²SCAN+rVV10 of a compound of Sb, Te, Hg or Tl can be too wide as well as too narrow."], "caution": "Some of these results are doubtful; see the notes after them.", "values": {"host_band_gap_eV": 1.67, "stable_charges": [2, 0, -1, -2], "transition_levels": [{"charges": "+2/0", "above_valence_band_eV": 0.26, "below_conduction_band_eV": 1.41}, {"charges": "0/-1", "above_valence_band_eV": null, "below_conduction_band_eV": null}, {"charges": "-1/-2", "above_valence_band_eV": 1.07, "below_conduction_band_eV": 0.6}], "formation_energy_with_fermi_level_at_valence_band_top_eV": {"+4": 1.97, "+3": 1.53, "+2": 1.36, "+1": 2.06, "0": 1.88, "-1": 2.52, "-2": 3.59}, "formation_energy_with_fermi_level_in_mid_gap_eV": 1.69, "growth_for_these_energies": {"favours_the_defect": "most", "chemical_potentials_from_elements_at_0_K_eV": {"Cd": -1.03}, "in_equilibrium_with": ["the phases into which the crystal would decompose, in its place", "elemental Te", "solid CdTe from the Materials Project"]}, "opposite_growth": {"chemical_potentials_from_elements_at_0_K_eV": {"Cd": 0.0}, "in_equilibrium_with": ["the phases into which the crystal would decompose, in its place", "elemental Cd"], "adds_to_formation_energy_eV": 1.03}, "unpaired_electrons": {"+2": 0, "0": 0, "-1": 1, "-2": 0}, "capture_of_a_carrier": {"charge_before": 2, "captures": "electron", "zero_phonon_line_eV": 0.97, "relaxation_energy_eV": 1.37, "mean_phonon_energy_meV": null, "huang_rhys_factor": null, "classical_barrier_to_nonradiative_capture_eV": null, "emission_peak_if_radiative_eV": null, "emission_width_at_300_K_eV": null}}, "structure": {"cell": {"a": 8.579, "b": 25.74, "c": 12.114}, "sites": [["Cd", "16b", 0.0005, 0.2406, 0], ["Cd", "16b", 0.0184, 0.4186, 0.5164], ["Cd", "16b", 0.0182, 0.0783, 0.511], ["Te", "16b", 0.0017, 0.3295, 0.1331], ["S", "8a", 0, 0, 0.1355], ["S", "8a", 0, 0, 0.6361], ["S", "16b", 0.0006, 0.164, 0.1334]], "relaxed_in": "r²SCAN+rVV10", "starting_structure": "a calculated one from the Alexandria database"}, "ground_state": {"method": "r²SCAN+rVV10", "program": "our DFT code", "energy_above_hull_meV_per_atom": 23, "magnetic_order": "none"}, "notes_on_the_results": {"notes": ["Aligned by the mean electrostatic potential, HSE06's valence-band top lies 0.28 eV below r²SCAN+rVV10's, and its conduction-band bottom 0.23 eV above r²SCAN+rVV10's, whose gap is 1.17 eV with the supercell's settings. These values leave out spin–orbit coupling, which narrows the ground state's gap by 0.10 eV. Unless it is said below, a deep level stays put while those edges move, so its depth changes by that edge's shift.", "The level (+2/0) takes more than one electron at once (negative U), and there the charge +1 lies 0.44 eV higher. The level (0/−1) isn't settled, since if the localised hole comes out too deep, it comes out too near the valence band. The crossing (0/−2) doesn't depend on that, and lies 0.86 eV above the valence-band top. At the level (−1/−2) the hole is localised on a pair of Te that were 3.72 Å apart, though it is at the point of spreading. Its energy is taken from the orbital that it empties, in the distorted cell with that orbital filled, since r²SCAN would spread it out, and moves with the valence-band top from r²SCAN to HSE06.", "At a charge of −2, its 2 nearest S (at first 2.53 Å away) move about 0.15 Å inwards, and its 2 nearest Te (at first 2.79 Å away) move about 0.4 Å inwards. At a charge of 0, its 2 nearest S (at first 2.53 Å away) move about 0.2 Å inwards, and its 2 nearest Te (at first 2.79 Å away) move about 0.7 Å inwards, and two Te have formed a bond of 2.81 Å. At a charge of +2, one Te atom nearby moves 3.2 Å, into the empty site, and then has 2 S at 2.66 Å and 1 Te at 2.85 Å. At a charge of −1 the defect has the localised hole. It is shared by two Te, which close from 3.72 to 3.54 Å and hold 34% and 28% of its orbital.", "At a charge of +4 it or the atoms near it can rearrange, but the best such structure that was found misses being stable by 0.60 eV where it comes nearest: one Te atom nearby moves 2.5 Å, into the empty site, and then has 2 S at 2.42 Å and 1 Te at 2.76 Å.", "These energies put the crystal 23 meV per atom above its competing phases of other formulas, which is within the functional's error, so it is taken as level with them, which narrows the chemical potentials' range or fixes them.", "At a charge of +2 the defect can capture an electron from the conduction-band bottom, which frees 0.97 eV. The atoms then rearrange, by 30.9 amu^½ Å in mass-weighted distance, and give 1.37 eV to phonons, which is more than that, so it gives off no light. Of that relaxation, 0.11 eV is the correction for the cell's size, mostly for the ions' polarisation beyond it. The motion and its forces are only those within the cell. An atom moves by 1.5 Å or more, so that distance is too long if a like site lies nearer. By the forces that set off that motion, the phonons' mean energy is 8 meV, and so the Huang–Rhys factor is 171. The two states' parabolas cross 0.03 eV up, which is the classical barrier to capture without light. Any error in HSE06's gap passes into these energies. This capture is at the level (+2/+1), 0.70 eV above the valence-band top and 0.97 eV below the conduction-band bottom. That isn't among the levels above, since the state at a charge of +1 misses being stable by 0.44 eV where it comes nearest. In that state, with one unpaired electron and 31% of the atoms' spin on one S, one Te atom nearby moves 1.0 Å towards the site, and then has 1 Te at 2.83 Å and 2 Cd at 2.88 Å, while one other Te atom moves 0.6 Å towards the site. One pair of parabolas doesn't describe so long a move, so the phonons' energy, the Huang–Rhys factor and the barrier can't be trusted. In our tests in GaN, this method's emission peaks were 0.15 to 0.9 eV too low.", "At a charge of 0 or above, the vacancy's holes can bond the anions around it in many ways. So further starting structures brought those anions together, or moved one towards the empty site. The most promising new structures, if any, were also relaxed in r²SCAN+rVV10, and count where it finds them clearly lower. A still lower one isn't ruled out. That near the valence-band top, and at so high a charge, (+2/0) may not lie in the gap at all, given the error of the correction for the cell's size.", "These numbers aren't settled, and are only for information. Counted from the valence-band top, the runs put the level (0/−1) at 0.65 eV.", "At a charge of +3, where it isn't stable, the last carriers may be the band's own, which only so small a cell holds near the defect. The size correction reaches 2.0 eV, so the energy at a charge of +4 is less sure. The level (+2/0) lies inside r²SCAN's own valence band, and would leave the gap if it moved with that edge to HSE06's. The charge −1 is stable by only 0.21 eV, which is within this method's error, so it may not be stable at all. At a charge of +2 it has in effect become Te on Cd's site beside a vacancy of Te. No barrier to that change was calculated, so a plain vacancy may persist, with other levels. Only the nearest neighbours are listed, so longer bonds may be left out."]}, "run_times": {"this_property": ["Our DFT code, r²SCAN single point (24 atoms, 15 k-points): 34 s on 4 vCPUs (AMD EPYC).", "Our DFT code, r²SCAN single point (24 atoms, 75 k-points): 25 s on 16 vCPUs (AMD EPYC).", "Our DFT code, r²SCAN single point with band energies (24 atoms, 15 k-points, bands at 33 k-points): 31 s on 16 vCPUs (AMD EPYC).", "Our DFT code, r²SCAN single point with band energies (24 atoms, 15 k-points, bands at 4 k-points): 37 s on 4 vCPUs (AMD EPYC).", "Our DFT code, HSE06 single point (24 atoms, 32 k-points): 5.4 min on 32 vCPUs (AMD EPYC).", "Our DFT code, r²SCAN single point with band energies (24 atoms, 32 k-points, bands at 4 k-points): 42 s on 4 vCPUs (AMD EPYC).", "Our DFT code, r²SCAN DFPT Γ-point phonons, permittivity and Born charges with their ground state (24 atoms, 48 k-points, further k-points of its own for the field's response): 7.0 min on 16 vCPUs (AMD EPYC).", "pydefect, finite-size charge corrections, 47 runs: 2 to 4 s each on 4 vCPUs (Intel Xeon), summing to 1.8 min.", "Its runs, timed or not, include those on the perfect crystal, and any on an element, but not those behind its hull of competing phases."]}}